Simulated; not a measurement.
{"formula": "Ac2O2(O2)", "space_group": "C2/m", "property": "band gap", "method": {"name": "HSE06, without phonons or spin–orbit coupling, but for the values that name the coupling", "program": "dft", "known_error": "In our tests on crystals other than halides to which it gave 4 to 6 eV, HSE06 missed 14 measured band gaps by 0.4 eV on average, nearly always too narrow, and 28 edges of absorption by as much, either way."}, "notes": ["HSE06's band edges were sought on its k-mesh, at points where the ground state's bands lie at or near their edges, and where its own levels pointed to a narrower gap. So a place that symmetry doesn't fix is usually taken from those bands, and is only rough.", "The change that spin–orbit coupling makes to the gap is from HSE06 made self-consistent with it.", "Coordinates of k are in the reciprocal axes of the conventional cell."], "structure": {"cell": {"a": 7.056, "b": 4.277, "c": 6.908, "beta": 97.45}, "sites": [["Ac", "4i", 0.1999, 0, 0.2326], ["O", "4i", 0.1545, 0, 0.863], ["O", "4i", 0.4307, 0, 0.5729]], "relaxed_in": "r²SCAN", "starting_structure": "a calculated one from the Alexandria database"}, "values": {"band_gap_eV": 5.02, "gap_type": "indirect", "valence_top_at": "near k = (0.67, 0, 0.33)", "conduction_bottom_at": "near k = (0.16, 0, −0.31)", "least_direct_gap_eV": 5.31, "least_direct_gap_at": "near k = (0.2, 0, −0.2)", "band_gap_with_spin_orbit_eV": 4.97, "least_direct_gap_with_spin_orbit_eV": 5.24}, "ground_state": {"method": "r²SCAN", "program": "dft", "energy_above_hull_meV_per_atom": 0, "band_gap_eV": 3.7, "band_gap_with_spin_orbit_eV": 3.68, "magnetic_order": "none"}, "run_times": {"this_property": ["HSE06 single point with band energies, 2 runs (6 atoms): 9 s (32 k-points, bands at 3 k-points) and 12 s (50 k-points, bands at 10 k-points) on 16 vCPUs (AMD EPYC).", "HSE06+SOC single point with band energies (6 atoms, 32 k-points, bands at 3 k-points): 5.5 min on 16 vCPUs (AMD EPYC).", "Together these used 93 vCPU-minutes."]}}